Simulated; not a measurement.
{"formula": "In2S3", "space_group": "R-3c", "property": "vacancy", "of": {"defect": "S vacancy", "charge": 0}, "method": {"name": "r²SCAN supercell, relaxed in a fixed cell", "program": "dft", "known_error": "In 25 pure metals the vacancy's energy was 0.3 eV from the measured one on average and up to 1.1 eV off, and five vacancies other than O's in compounds with a gap were 0.2 to 1.1 eV too low; no alloy or metallic compound was checked, and of magnetic compounds only two oxides, whose O vacancies were 0.3 and 0.9 eV too high."}, "notes": ["It is in a supercell of 60 atoms that repeats every 11.7 Å.", "In the compound the chemical potential of S is at most its element's, and wherever it is lower, the vacancy costs less by as much.", "Only the neutral defect was calculated, though in a crystal with a gap a charged one may cost less.", "The remaining notes are on the crystal's structure and ground state.", "The measured crystal that matches it was made under high pressure, and may be only metastable at normal pressure.", "A real form can lie above another if it is made at high pressure or temperature. DFT can also misrank two forms, as r²SCAN puts rutile above anatase, and hcp Co above bcc."], "structure": {"cell": {"a": 6.6, "c": 17.729}, "sites": [["In", "12c", 0, 0, 0.1456], ["S", "18e", 0.2996, 0, 0.25]], "relaxed_in": "r²SCAN", "starting_structure": "a measured one from the Crystallography Open Database"}, "values": {"formation_energy_with_its_atom_put_in_its_element_eV": 2.35, "element_as": "orthorhombic S₈ (space group Fddd)", "change_of_net_moment_muB": 0.0}, "ground_state": {"method": "r²SCAN", "program": "dft", "energy_above_hull_meV_per_atom": 21, "magnetic_order": "none"}, "notes_on_the_results": {"notes": ["Relaxing moves the nearest atoms: 4 In by between 0.73 Å inwards and 0.28 Å outwards. The only distance that shortens by 0.4 Å or more, to under 3.6 Å, is In–In, from 4.40 to 3.07 Å.", "The crystal's gap in r²SCAN is 1.01 eV, and the vacancy leaves no level deep in it, and no free electrons or holes. Its filled levels lie up to about 0.1 eV above the valence band, so any electrons that it frees lie there or lower.", "A learned potential (PET-OMat) gave DFT its first guess. It also pushed the atoms around this vacancy to look for other minima, and the lowest that it reached in that way led DFT to the same energy as another starting structure. From the undistorted crystal, DFT reached the same energy.", "The remaining notes are on the crystal's structure and ground state.", "The crystal lies 21 meV per atom above another structure of this formula, a measured one (COD 4000813) in space group I4_1/amd.", "At its size, the gap in r²SCAN is typically 20 to 40% too narrow, by our tests, and can be under half the real one."]}, "run_times": {"this_property": ["The learned potential PET-OMat, relaxations of a supercell with a vacancy (59 atoms, 1 defect position): 28 s on 16 vCPUs (Intel Xeon).", "r²SCAN relaxation in a fixed cell, 4 runs (8 k-points): from 29 s (60 atoms, 5 steps) to 1.7 min (59 atoms, 14 steps) on 16 vCPUs (AMD EPYC), summing to 4.0 min.", "r²SCAN single point, 8 runs (59 atoms): from 16 s (8 k-points) to 40 s (8 k-points, spin-polarised) on 16 vCPUs (AMD EPYC), summing to 4.7 min.", "r²SCAN single point, 2 runs (10 atoms): 12 s (48 k-points) and 16 s (108 k-points) on 4 vCPUs (AMD EPYC).", "Together these used 2.5 vCPU-hours.", "Its runs, timed or not, include those on the perfect crystal, but not any shared ones behind its element's energy."]}}